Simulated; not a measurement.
{"material": "amorphous SiO₂/largely crystalline HfO₂ with an oxide layer of 75% Ho and 25% Nb", "family": "dipole layers between amorphous silica and largely crystalline hafnia", "design": {"dopant": "Nb", "codopant": "Ho", "share": 75}, "added_cations_1e14_per_cm2": {"Ho": 5.44, "Nb": 1.81}, "method": "Learned potentials made this structure. NEP89 quenched the two films, and PET-MAD relaxed them, and then, with every mass set to 25 u, melted the middle of the stack at 5000 K, held it at 3200 K for 4.5 ps, cooled it to 1400 K in 9 ps and then to 100 K, and relaxed it. r²SCAN in our DFT code at 500 eV (PAW, Γ point, dipole correction) then relaxed it for up to 12 steps, towards 0.12 eV/Å. Atoms tagged 0 stayed where the potentials put them, and those tagged 2 moved as one body. The undoped stacks' and crystalline oxides' values were calculated beforehand in our DFT code, with the same PAW files. A threshold shift is the vacuum step of a blank, which is the same stack with a layer of HfO₂, less this stack's. The learned potential is poor for open 4f shells, so it melted Y in place of Ho, and only the DFT relaxation tells the two apart. There Ho is trivalent, with its 4f electrons held in the core, so their levels are left out of the gap.", "check_against_measurements": "This method missed its check: for six elements, differences between mean shifts were 0.32 V off, where 0.25 was allowed and predicting no change gives 0.44. That supports a large change's direction, and not its size. The other quantities are unchecked. No measured shift was compared for Ho. No measured shift was compared for Nb.", "limits": "There is no silicon channel, gate metal or fixed charge, and the layer was put at the interface by hand. The potentials have no explicit long-range electrostatics. PET-MAD's energies favour large dipoles more than r²SCAN's do, so it probably exaggerates differences between layers. The slab's free faces can set its gap. The melt's height is fixed by an assumed volume for each oxide, which the added thickness mostly repeats.", "note": "This is one small glass. Its step scatters from glass to glass by 0.6 to 1.2 V, depending on the layer, so only the mean of many is a prediction. A state's shares are as our DFT code divides it among the atoms, and another division would give other shares.", "caution": "Some of these results are doubtful; see the notes after them.", "zero_of_the_shifts": "The blank only adds HfO₂ to HfO₂, which should shift nothing, yet its vacuum step lies 0.26 ± 0.05 V from that of the stack with no layer, for an unknown cause. So the zero of these shifts is unsure by about that much, and those from the blank were mostly more negative than the measured ones.", "threshold_shift_of_all_cells_V": {"mean": -0.393, "standard_error": 0.077, "cells": 127, "mean_from_the_stack_with_no_layer": -0.137}, "r2SCAN": {"vacuum_step_hafnia_less_silica_eV": -1.633, "slab_gap_eV": 2.91, "highest_filled_state_shares": {"O": 0.94, "Si": 0.01, "Hf": 0.0, "Ho": 0.04, "Nb": 0.0}, "lowest_empty_state_shares": {"O": 0.32, "Si": 0.0, "Hf": 0.06, "Ho": 0.02, "Nb": 0.6}, "threshold_shift_V": 0.866, "largest_force_left_eV_per_angstrom": 0.113, "dopants": {"Ho": {"effective_coordination_number": 5.15, "oxygen_bond_angstrom": 2.265, "share_of_its_oxygens_on_Si": 0.42, "share_of_its_oxygens_on_Hf": 0.54}, "Nb": {"effective_coordination_number": 4.73, "oxygen_bond_angstrom": 1.935, "share_of_its_oxygens_on_Si": 0.2, "share_of_its_oxygens_on_Hf": 0.8}}, "Si_O_Si_bridges": 43, "oxygens_on_one_Si": 10, "O_O_bonds": 0}, "structure_from_the_learned_potentials": {"cell_angstrom": [10.5, 10.5, 30.0], "elements": "O Si Si O O Si Si O O Si O O O O O O Si Si O O O O O Si O O O O O Si O O Si Si Si O O O O O Si O Si O O Si O Si O O O O O O Si Si Si O Si O Si O O O O O Si Si Si O O O O O Hf O O O O O Hf O Hf O Hf O O O O Hf O O O O O Hf O Hf Hf O Hf O O Hf Hf O O O O Hf O O Hf O O Hf Hf O Hf Hf O Hf Hf O O O Hf O O O O Hf O Hf O O Hf Hf O O O O O O O Ho O Ho O O O Nb O O O O O O Ho O Nb Ho Ho O Ho O", "tags": "1000100101101101111100110000111110100111001011001001100111001011001001112222122121212212112222211222212112121122122112121111112121122112221111111111111111111111111111", "positions_angstrom": [[1.529, 2.29, 11.015], [0.858, 0.258, 6.86], [0.683, 7.931, 6.512], [0.767, 7.976, 8.142], [7.471, 2.349, 13.103], [5.648, 7.048, 6.766], [1.409, 3.101, 6.925], [7.3, 7.023, 14.878], [6.904, 7.275, 5.714], [0.731, 8.191, 13.656], [10.255, 8.962, 12.618], [8.52, 2.298, 8.387], [4.976, 0.49, 11.88], [4.344, 7.837, 11.702], [2.857, 6.079, 8.231], [0.134, 6.693, 13.921], [10.092, 5.381, 13.162], [5.188, 0.652, 10.304], [8.186, 8.24, 11.16], [2.102, 8.881, 10.314], [10.346, 3.455, 6.666], [1.143, 9.414, 5.978], [2.121, 8.01, 12.859], [9.279, 9.405, 11.447], [4.306, 6.373, 6.11], [8.108, 4.556, 7.166], [7.948, 8.412, 7.798], [8.141, 2.042, 5.914], [8.555, 0.283, 11.877], [7.642, 2.601, 9.705], [9.312, 5.873, 11.822], [2.352, 6.358, 10.774], [7.105, 8.632, 15.207], [8.178, 8.204, 6.178], [5.088, 6.374, 11.734], [1.36, 10.481, 8.382], [1.685, 6.778, 5.984], [3.788, 1.383, 9.682], [5.821, 9.766, 9.594], [0.859, 4.41, 12.768], [8.206, 0.493, 6.468], [6.148, 6.028, 7.914], [8.766, 1.859, 12.26], [6.993, 0.261, 7.562], [2.489, 2.569, 13.445], [2.726, 7.831, 11.393], [1.627, 2.932, 8.512], [8.802, 3.104, 6.991], [10.06, 9.55, 10.036], [5.395, 8.51, 7.496], [6.852, 3.969, 9.417], [8.745, 2.73, 10.892], [4.811, 5.886, 10.206], [9.749, 0.4, 6.982], [2.838, 5.842, 6.637], [2.589, 2.526, 9.792], [8.141, 6.635, 11.029], [6.753, 6.244, 11.84], [6.639, 9.308, 8.231], [1.596, 1.596, 6.292], [1.201, 2.78, 12.541], [2.412, 4.269, 6.352], [5.846, 9.624, 14.802], [6.466, 1.623, 10.088], [9.667, 7.594, 5.988], [8.064, 9.692, 5.473], [3.297, 5.543, 9.724], [0.899, 9.18, 9.233], [7.376, 5.182, 8.483], [8.22, 6.146, 9.49], [10.237, 2.07, 12.996], [3.289, 3.966, 10.006], [4.546, 6.529, 22.716], [4.216, 8.278, 24.527], [3.067, 10.029, 24.101], [7.024, 4.779, 24.48], [6.045, 4.776, 20.704], [9.469, 8.282, 24.524], [7.067, 10.032, 22.521], [0.692, 4.765, 20.873], [0.403, 1.279, 22.994], [0.541, 8.083, 20.857], [5.66, 4.778, 23.002], [5.774, 8.205, 20.926], [3.07, 3.028, 24.098], [1.772, 4.784, 24.477], [6.15, 3.264, 18.54], [7.073, 6.523, 22.519], [0.839, 3.14, 18.775], [6.643, 10.01, 20.26], [4.543, 3.029, 22.708], [4.542, 10.032, 22.716], [9.794, 6.532, 22.711], [1.771, 1.279, 24.467], [9.468, 4.784, 24.527], [1.665, 9.913, 20.208], [0.885, 6.32, 18.802], [8.323, 6.529, 24.104], [5.658, 1.281, 23.006], [9.466, 1.275, 24.522], [8.321, 3.03, 24.109], [10.036, 1.298, 17.171], [1.818, 3.033, 22.514], [2.015, 3.211, 20.486], [4.535, 4.603, 18.928], [7.073, 3.03, 22.523], [2.967, 8.421, 20.194], [9.794, 3.033, 22.719], [2.198, 0.491, 18.699], [9.913, 1.45, 19.156], [9.788, 10.029, 22.706], [7.027, 8.279, 24.473], [10.031, 4.762, 19.035], [1.818, 10.026, 22.514], [1.822, 6.528, 22.514], [7.003, 2.806, 20.301], [6.993, 6.704, 20.368], [4.212, 1.284, 24.527], [5.052, 9.759, 16.864], [3.07, 6.528, 24.102], [0.93, 8.502, 17.758], [5.88, 2.92, 16.492], [2.194, 6.628, 20.413], [8.433, 9.476, 15.039], [3.281, 4.907, 20.61], [3.437, 6.339, 18.523], [0.409, 4.783, 23.0], [6.641, 4.872, 16.021], [1.774, 8.281, 24.471], [3.536, 2.863, 19.259], [7.994, 8.506, 19.816], [8.321, 10.028, 24.103], [7.024, 1.283, 24.482], [9.852, 7.945, 19.156], [2.21, 6.166, 15.839], [4.214, 4.775, 24.522], [0.407, 8.283, 22.996], [5.656, 8.28, 23.002], [8.901, 6.172, 19.92], [5.8, 1.315, 20.936], [4.029, 3.988, 16.969], [0.785, 1.397, 20.84], [10.214, 9.97, 19.341], [7.584, 2.231, 15.909], [6.43, 6.172, 18.421], [5.722, 1.129, 13.724], [1.36, 3.257, 15.861], [10.045, 9.662, 16.404], [5.186, 3.184, 14.523], [4.707, 5.466, 13.02], [7.992, 0.988, 19.683], [7.538, 6.352, 16.869], [0.941, 9.017, 14.992], [9.047, 4.58, 14.109], [9.01, 4.904, 17.257], [3.501, 8.62, 16.718], [8.918, 3.265, 19.815], [9.008, 7.582, 17.288], [6.735, 4.668, 13.799], [4.632, 1.199, 16.388], [2.327, 7.272, 17.237], [3.018, 4.271, 14.714], [9.625, 3.152, 15.806], [5.519, 10.096, 18.699], [2.551, 2.159, 17.348], [6.588, 8.341, 16.777]]}, "structure_after_r2SCAN": {"cell_angstrom": [10.5, 10.5, 30.0], "elements": "O Si Si O O Si Si O O Si O O O O O O Si Si O O O O O Si O O O O O Si O O Si Si Si O O O O O Si O Si O O Si O Si O O O O O O Si Si Si O Si O Si O O O O O Si Si Si O O O O O Hf O O O O O Hf O Hf O Hf O O O O Hf O O O O O Hf O Hf Hf O Hf O O Hf Hf O O O O Hf O O Hf O O Hf Hf O Hf Hf O Hf Hf O O O Hf O O O O Hf O Hf O O Hf Hf O O O O O O O Ho O Ho O O O Nb O O O O O O Ho O Nb Ho Ho O Ho O", "tags": "1000100101101101111100110000111110100111001011001001100111001011001001112222122121212212112222211222212112121122122112121111112121122112221111111111111111111111111111", "positions_angstrom": [[1.465, 2.2, 10.964], [0.858, 0.258, 6.86], [0.683, 7.931, 6.512], [0.767, 7.976, 8.142], [7.442, 2.279, 13.029], [5.648, 7.048, 6.766], [1.409, 3.101, 6.925], [7.296, 6.78, 14.715], [6.904, 7.275, 5.714], [0.738, 8.09, 13.614], [10.3, 8.912, 12.581], [8.52, 2.298, 8.387], [4.956, 0.434, 11.844], [4.357, 7.776, 11.67], [2.857, 6.079, 8.231], [0.103, 6.606, 13.852], [10.063, 5.286, 13.105], [5.176, 0.632, 10.282], [8.182, 8.181, 11.198], [2.092, 8.867, 10.321], [10.346, 3.455, 6.666], [1.143, 9.414, 5.978], [2.144, 7.933, 12.848], [9.287, 9.34, 11.439], [4.306, 6.373, 6.11], [8.108, 4.556, 7.166], [7.948, 8.412, 7.798], [8.141, 2.042, 5.914], [8.544, 0.212, 11.867], [7.63, 2.591, 9.691], [9.316, 5.786, 11.752], [2.335, 6.336, 10.758], [7.143, 8.398, 15.053], [8.178, 8.204, 6.178], [5.077, 6.302, 11.696], [1.36, 10.481, 8.382], [1.685, 6.778, 5.984], [3.783, 1.371, 9.66], [5.84, 9.753, 9.597], [0.828, 4.316, 12.703], [8.206, 0.493, 6.468], [6.148, 6.028, 7.914], [8.744, 1.79, 12.214], [6.993, 0.261, 7.562], [2.453, 2.434, 13.367], [2.736, 7.8, 11.372], [1.627, 2.932, 8.512], [8.802, 3.104, 6.991], [10.038, 9.516, 10.018], [5.395, 8.51, 7.496], [6.852, 3.969, 9.417], [8.753, 2.681, 10.865], [4.793, 5.828, 10.168], [9.749, 0.4, 6.982], [2.838, 5.842, 6.637], [2.565, 2.49, 9.786], [8.136, 6.581, 11.02], [6.742, 6.155, 11.79], [6.639, 9.308, 8.231], [1.596, 1.596, 6.292], [1.164, 2.691, 12.49], [2.412, 4.269, 6.352], [5.906, 9.397, 14.62], [6.449, 1.619, 10.083], [9.667, 7.594, 5.988], [8.064, 9.692, 5.473], [3.269, 5.505, 9.714], [0.899, 9.18, 9.233], [7.376, 5.182, 8.483], [8.228, 6.151, 9.466], [10.195, 1.999, 12.994], [3.233, 3.937, 10.058], [4.436, 6.217, 22.492], [4.106, 7.966, 24.302], [2.958, 9.717, 23.877], [6.915, 4.467, 24.256], [5.928, 4.478, 20.497], [9.359, 7.97, 24.3], [6.958, 9.72, 22.297], [0.581, 4.452, 20.659], [0.294, 0.967, 22.77], [0.439, 7.786, 20.633], [5.551, 4.466, 22.778], [5.668, 7.903, 20.698], [2.961, 2.716, 23.874], [1.663, 4.472, 24.253], [6.058, 2.97, 18.359], [6.964, 6.211, 22.295], [0.751, 2.84, 18.562], [6.542, 9.711, 20.048], [4.434, 2.717, 22.484], [4.432, 9.72, 22.492], [9.685, 6.22, 22.487], [1.662, 0.967, 24.243], [9.358, 4.472, 24.303], [1.544, 9.594, 19.881], [0.813, 5.993, 18.584], [8.214, 6.217, 23.88], [5.549, 0.969, 22.781], [9.356, 0.963, 24.298], [8.212, 2.718, 23.885], [9.931, 1.073, 16.96], [1.708, 2.721, 22.29], [1.903, 2.9, 20.267], [4.439, 4.297, 18.764], [6.964, 2.717, 22.298], [2.863, 8.116, 19.978], [9.684, 2.721, 22.494], [2.068, 0.222, 18.415], [9.806, 1.18, 18.94], [9.678, 9.717, 22.482], [6.917, 7.967, 24.248], [9.942, 4.463, 18.803], [1.708, 9.714, 22.289], [1.713, 6.216, 22.29], [6.912, 2.492, 20.103], [6.898, 6.409, 20.149], [4.103, 0.971, 24.302], [5.031, 9.514, 16.621], [2.96, 6.216, 23.878], [0.94, 8.242, 17.719], [5.831, 2.672, 16.318], [2.09, 6.322, 20.211], [8.489, 9.214, 14.94], [3.165, 4.589, 20.415], [3.386, 6.042, 18.352], [0.299, 4.471, 22.775], [6.587, 4.614, 15.844], [1.665, 7.969, 24.247], [3.429, 2.558, 19.042], [7.892, 8.199, 19.618], [8.212, 9.716, 23.879], [6.915, 0.971, 24.257], [9.737, 7.627, 18.971], [2.176, 5.942, 15.676], [4.105, 4.463, 24.297], [0.298, 7.97, 22.772], [5.547, 7.968, 22.778], [8.803, 5.86, 19.713], [5.683, 1.008, 20.718], [3.949, 3.713, 16.78], [0.682, 1.063, 20.603], [10.045, 9.684, 19.032], [7.49, 1.92, 15.707], [6.364, 5.899, 18.207], [5.759, 0.967, 13.672], [1.272, 3.066, 15.709], [10.032, 9.422, 16.375], [5.147, 3.005, 14.36], [4.691, 5.365, 12.956], [7.9, 0.698, 19.526], [7.492, 6.088, 16.668], [0.96, 8.864, 14.981], [9.002, 4.462, 14.008], [8.947, 4.595, 17.032], [3.518, 8.329, 16.555], [8.814, 2.976, 19.589], [9.006, 7.274, 17.09], [6.685, 4.484, 13.648], [4.588, 0.948, 16.125], [2.307, 7.017, 17.089], [3.036, 4.084, 14.616], [9.577, 2.883, 15.555], [5.478, 9.854, 18.452], [2.466, 1.922, 17.118], [6.591, 8.088, 16.604]]}, "notes_on_the_results": {"known_limit": "Where our DFT code holds a lanthanide's 4f shell in the core, it uses pslibrary's PAW files with an added f projector. That projector was set by agreement with VASP, so a repeat in VASP isn't wholly independent. "}, "run_times": ["melt and quench of 2 cells with the learned potential PET-MAD, 64 runs (166 atoms): 2,017 to 4,886 s each on 4 vCPUs (AMD EPYC, Intel Xeon).", "r²SCAN relaxation in our DFT code, 128 runs (166 atoms): 128 to 1,450 s each on 16 vCPUs (AMD EPYC, Intel Xeon).", "HSE06 single point in our DFT code, 4 runs (166 atoms): 413 to 630 s each on 16 vCPUs (AMD EPYC)."]}